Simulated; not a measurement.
{"formula": "CuFeCr4S8", "space_group": "F-43m", "property": "dielectric response", "method": {"name": "r²SCAN+U (U = 1 eV on Cr and 2.5 eV on Fe) finite displacements for the vibrations and the Born charges, by forces and Berry phases, and HSE06 perturbation theory for the electronic permittivity, at 0 K, in its magnetic order", "program": "dft", "known_error": "In our tests of this method on magnetic insulators in which HSE06 gave a value, most of them with a U, the electronic permittivity was typically 5% from the measured one (12 crystals, whose mean errors reached 10%), and the static one typically 7% (15, many measured at room temperature, whose mean errors reached 21%)."}, "notes": ["Perturbation theory here doesn't take r²SCAN with spin, so the electronic permittivity is HSE06's, on the same structure.", "The indices and the reflectance, at normal incidence, hold well below the gap and above the vibrations, and the polarisability is by Clausius and Mossotti's relation.", "Tensors have x along a and y in the plane of a and b, and a Born tensor is that of the atom at its site's listed position, with a row for each direction of the field. An element's sites are numbered in the structure's order.", "The listed frequencies are harmonic, at Γ and transverse, with each degenerate set given once. Stability away from Γ wasn't calculated.", "The static permittivity is for a cell that keeps its shape, so it leaves out any part from a piezoelectric strain.", "The remaining notes are on the crystal's structure and ground state.", "r²SCAN's large moments can open a gap in a chalcogenide or pnictide of Fe, Co or Ni that is really a metal, as FeSe is, though a real gap may also be over twice as wide.", "r²SCAN can choose the wrong magnetic order, or give one to a crystal that really has none."], "caution": "Some of these results are doubtful; see the notes after them.", "values": {"static_permittivity": 13.1, "electronic_permittivity": 10.3, "ionic_permittivity": 2.8, "refractive_index": 3.22, "principal_refractive_indices": [3.217, 3.217, 3.217], "birefringence": 0.0, "reflectance_below_the_gap": 0.276, "electronic_polarisability_Å3_per_formula_unit": 44.6, "static_permittivity_tensor": [[13.1, 0, 0], [0, 13.1, 0], [0, 0, 13.1]], "electronic_permittivity_tensor": [[10.3, 0, 0], [0, 10.3, 0], [0, 0, 10.3]], "born_charges_e": [{"site": "Cu", "mean": 0.37}, {"site": "Fe", "mean": 3.4}, {"site": "Cr", "mean": 2.23, "tensor": [[2.23, 0.43, 0.43], [0.43, 2.23, 0.43], [0.43, 0.43, 2.23]]}, {"site": "S1", "mean": -2.18, "tensor": [[-2.18, -0.74, -0.74], [-0.74, -2.18, -0.74], [-0.74, -0.74, -2.18]]}, {"site": "S2", "mean": -0.99, "tensor": [[-0.99, 0.26, 0.26], [0.26, -0.99, 0.26], [0.26, 0.26, -0.99]]}], "infrared_active_frequencies_cm-1": [124, 147, 240, 286, 323, 341, 362], "permittivity_that_each_adds": [0.01, 0.0, 0.0, 0.82, 0.45, 1.12, 0.4], "other_optical_frequencies_cm-1": [138, 206, 234, 248, 293, 304, 310, 375, 381], "highest_polar_longitudinal_frequency_cm-1": 381}, "measured": ["Measured on Fe0.5Cu0.5Cr2S4 (alloy, Fd-3m): electronic permittivity 15.5 (infrared reflectivity fit with Drude)."], "structure": {"cell": {"a": 9.907}, "sites": [["Cu", "4a", 0, 0, 0], ["Fe", "4c", 0.25, 0.25, 0.25], ["Cr", "16e", 0.6272, 0.6272, 0.6272], ["S", "16e", 0.3826, 0.3826, 0.3826], ["S", "16e", 0.8669, 0.8669, 0.8669]], "relaxed_in": "r²SCAN", "starting_structure": "a measured one from the Crystallography Open Database"}, "ground_state": {"method": "r²SCAN", "program": "dft", "energy_above_hull_meV_per_atom": 0, "magnetic_order": "ferrimagnetic"}, "notes_on_the_results": {"notes": ["In r²SCAN the gap is under 0.3 eV, so the crystal was relaxed again in r²SCAN+U, with a U of 1 eV on Cr and 2.5 eV on Fe. These results are for that crystal, and the structure that is given is the one from which it began. The new cell is 1.6% larger, and its gap on the k-mesh is 0.49 eV.", "Of the 2.80 that the ions add to the mean permittivity, 1.12 comes from the vibration at 341 cm⁻¹ (kinetic energy 81% S and 17% Fe), 0.82 from that at 286 cm⁻¹ (74% S and 17% Cr) and 0.45 from that at 323 cm⁻¹ (58% S and 39% Cr). The polar vibrations' mean frequency, weighted by what each adds and taken over inverse squares, is 322 cm⁻¹.", "The lowest optical vibration's kinetic energy is 77% Cu and 12% S, and the highest one's 100% S.", "Where the gap without exact exchange is narrow or closed, as it is here, HSE06's electronic permittivity can be far off.", "For comparison, the crystal was relaxed again and calculated wholly in PBEsol, with a U of 2.8 eV on Cr and 3.5 eV on Fe. Against the new cell's, its volume there is 2.7% smaller. That gives a mean electronic permittivity of 18.60 and a static one of 21.8, with the lowest vibration at 126 cm⁻¹. That relaxation, and any run in PBEsol with phonons or Berry phases, count in this record's times, but not in its values."]}, "run_times": {"this_property": ["r²SCAN+U single point, 9 runs (14 atoms, spin-polarised): from 10 s (3×3×3 k-mesh, light settings) to 47 s (4×4×4 k-mesh) on 4 vCPUs (AMD EPYC), summing to 4.4 min.", "r²SCAN+U search for the lowest filling of the orbitals, 2 runs (14 atoms, 2×2×2 k-mesh, spin-polarised, light settings): 8 to 11 s each on 4 vCPUs (AMD EPYC).", "r²SCAN+U relaxation (14 atoms, 4×4×4 k-mesh, spin-polarised, 5 steps): 33 s on 4 vCPUs (AMD EPYC).", "r²SCAN+U single point with band energies (14 atoms, 6×6×6 k-mesh, bands at 30 k-points, spin-polarised): 15 s on 16 vCPUs (AMD EPYC).", "r²SCAN+U single point with band energies (14 atoms, 6×6×6 k-mesh, bands at 5 k-points, spin-polarised): 28 s on 4 vCPUs (AMD EPYC).", "r²SCAN+U finite-difference Γ-point phonons with their ground state (14 atoms, 6×6×6 k-mesh, spin-polarised): 3.9 min on 16 vCPUs (AMD EPYC).", "r²SCAN+U single point with Berry-phase polarisation, 9 runs (14 atoms, 6×6×6 k-mesh, spin-polarised): 48 s to 2.2 min each on 16 vCPUs (AMD EPYC), summing to 14 min.", "HSE06 single point (14 atoms, 3×3×3 k-mesh, spin-polarised): 45 s on 16 vCPUs (AMD EPYC).", "HSE06 DFPT permittivity and Born charges with their ground state (14 atoms, 3×3×3 k-mesh, 6×6×6 k-mesh for the field's response in a reduced basis, 2×2×2 k-mesh for the exact exchange in that response, spin-polarised): 11 min on 32 vCPUs (Intel Xeon).", "PBEsol+U single point, 15 runs (14 atoms, spin-polarised): from 4 s (3×3×3 k-mesh, light settings) to 34 s (4×4×4 k-mesh) on 4 vCPUs (AMD EPYC), summing to 4.1 min.", "PBEsol+U search for the lowest filling of the orbitals, 2 runs (14 atoms, spin-polarised, light settings): 5 s (16 k-points) and 6 s (2×2×2 k-mesh) on 4 vCPUs (AMD EPYC).", "PBEsol+U relaxation (14 atoms, 4×4×4 k-mesh, spin-polarised, 5 steps): 17 s on 4 vCPUs (AMD EPYC).", "PBEsol+U single point with band energies, 2 runs (14 atoms, 6×6×6 k-mesh, spin-polarised): 11 s (bands at 5 k-points) and 18 s (bands at 30 k-points) on 4 vCPUs (AMD EPYC).", "PBEsol+U DFPT Γ-point phonons, permittivity and Born charges with their ground state (14 atoms, 6×6×6 k-mesh, 10×10×10 k-mesh for the field's response in a reduced basis, spin-polarised): 9.8 min on 16 vCPUs (AMD EPYC).", "Together these used 14 vCPU-hours."]}}